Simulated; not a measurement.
{"formula": "Ag4TiSe4", "space_group": "I-42m", "property": "refractive index and optical absorption", "method": {"name": "r²SCAN+rVV10 by independent particles, moved to HSE06's gap, without excitons, local fields, phonons or spin–orbit coupling", "program": "dft", "known_error": "In our tests on 54 crystals with direct gaps over 1.2 eV, it missed the refractive index measured below the gap by 3% on average, while Abbe numbers were about a quarter too high, and absorption near the edge was often only half the measured."}, "notes": ["The onsets share the error of HSE06's gap. In our tests on nine compounds of Cu with an early transition metal, HSE06 was usually too wide, by 0.3 eV on average, and in two such oxides of Ag it was within 0.25.", "Coordinates of k are in the reciprocal axes of the conventional cell.", "The remaining notes are on the crystal's structure and ground state.", "r²SCAN+rVV10 puts Cu's and Ag's filled d levels too high, so such a compound's gap is typically 0.6 to 1.1 eV too narrow, and can close."], "values": {"refractive_index_at_long_wavelengths": 2.76, "electronic_permittivity": 7.59, "refractive_index_at_589_nm": 3.2, "refractive_index_at_589_nm_by_polarisation": {"across c": 3.2, "along c": 3.19}, "birefringence_at_long_wavelengths": 0.044, "birefringence_at_589_nm": 0.012, "abbe_number": null, "onset_of_direct_absorption_at_1_per_μm_eV": 2.43, "onset_above_band_gap_eV": 0.47, "onset_of_direct_absorption_at_10_per_μm_eV": 2.64, "direct_absorption_at_589_nm_per_μm": 0, "efficiency_of_an_ideal_solar_cell_0.5_μm_thick_by_direct_absorption_percent": 11.0}, "structure": {"cell": {"a": 6.206, "c": 11.346}, "sites": [["Ag", "4c", 0, 0.5, 0], ["Ag", "4e", 0, 0, 0.2792], ["Ti", "2a", 0, 0, 0], ["Se", "8i", 0.226, 0.226, 0.1256]], "relaxed_in": "r²SCAN+rVV10", "starting_structure": "a calculated one, made by putting other elements into a structure from the Materials Project or the Crystallography Open Database and relaxing it with the learned potential PET-OMat"}, "ground_state": {"method": "r²SCAN+rVV10", "program": "dft", "energy_above_hull_meV_per_atom": 61, "magnetic_order": "none"}, "notes_on_the_results": {"notes": ["Every transition is moved up by 0.71 eV, which makes the least direct gap 2.35 eV, as in HSE06. The band gap in HSE06 is 1.96 eV, and without phonons nothing is absorbed between the two.", "The transition across r²SCAN+rVV10's least direct gap, at the zone-boundary point k = (0.5, 0.5, 0), is forbidden or nearly so: its Kane energy 2|p|²/m is under 0.01 eV. The first transition at that point whose mean Kane energy is 1 eV or more lies 1.97 eV higher.", "The polarisations' onsets lie close together: their spread, from where one reaches 1 per μm to where all do, is 0.03 eV.", "Up to 9 eV, the mean ε₂, smoothed, has peaks of 10 at 3.2 eV, 5.2 at 6.2 eV and 6.7 at 7.6 eV.", "The mean index rises by 0.6942 from 656 to 486 nm, for an Abbe number of 3.2, which doesn't count, since the crystal absorbs at or near those wavelengths.", "Sunlight (AM1.5G) offers 15.5 mA/cm² above the band gap of 1.96 eV, of which a film 500 nm thick on a mirror, with no reflection at its front, absorbs 7.3 by direct transitions. With only the radiative loss of a perfect absorber with that gap, a film's efficiency would be 11.0%. With so indirect a gap a real film also absorbs with a phonon's help, as silicon does, and could be far more efficient."]}, "run_times": {"this_property": ["HSE06 single point with band energies (9 atoms, 75 k-points, bands at 7 k-points): 73 s on 16 vCPUs (AMD EPYC).", "r²SCAN+rVV10 single point with independent-particle optics, 2 runs (9 atoms, 75 k-points): 36 s (1 k-point for the optics, 22 empty bands) and 2.7 min (46 empty bands) on 4 vCPUs (AMD EPYC).", "Together these used 33 vCPU-minutes."]}}